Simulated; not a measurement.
{"formula": "Ni2TaSn", "space_group": "P6_3/mmc", "property": "Mössbauer parameters", "of": {"nucleus": "119Sn"}, "method": {"name": "r²SCAN", "program": "dft", "known_error": "In our tests its isomer shifts missed 27 measured ones by 0.12 mm/s on average, and its splittings were typically a quarter off, and too large for tin(II)."}, "notes": ["The parameters are for atoms at rest. Velocities are for the γ ray of 23.87 keV. The splitting has the sign of eQVzz, for the excited level's tabulated quadrupole moment Q of −132 mb (Stone, IAEA, INDC(NDS)-0833, 2021).", "The isomer shift is against CaSnO₃ or SnO₂, from the density at the nucleus by a straight line that is fitted to the measured shifts of 27 sites. How well it ranks similar crystals hasn't been tested.", "Spin–orbit coupling is left out, which can move the gradients at and beside Ta and Sn. In our tests it moved some heavy elements' by next to nothing, and Bi's in Bi₂Se₃ by over half."], "structure": {"cell": {"a": 4.177, "c": 7.798}, "sites": [["Ni", "4f", "1/3", "2/3", 0.5947], ["Ta", "2c", "1/3", "2/3", 0.25], ["Sn", "2a", 0, 0, 0]], "relaxed_in": "r²SCAN", "starting_structure": "a calculated one from the Alexandria database"}, "values": {"sites": {"Sn": {"isomer_shift_mm_per_s": 1.29, "quadrupole_splitting_mm_per_s": -1.04, "Vzz_1e21_V_per_m2": 12.6, "asymmetry": 0, "Vzz_axis": "along c"}}}, "ground_state": {"method": "r²SCAN", "program": "dft", "energy_above_hull_meV_per_atom": 56, "magnetic_order": "none"}, "notes_on_the_results": {"notes": ["By Löwdin's projections, Sn's valence shell holds 1.33 s and 3.24 p electrons, of which the p orbital along the axis of Vzz holds 1.02 electrons, and the two across it 1.11 each on average. These counts move charge from anions to cations, so they compare only between sites with like neighbours, and to about 0.03 electron. In our tests an imbalance of under 0.2 electron followed the gradient poorly. In a few test crystals an s electron was worth about +3.6 mm/s of shift, and a p electron −0.4."]}, "run_times": {"this_property": ["r²SCAN single point with electric field gradients (8 atoms, 4,400 k-points): 14 s on 16 vCPUs (AMD EPYC).", "r²SCAN single point with electric field gradients (8 atoms, 1,800 k-points): 24 s on 4 vCPUs (AMD EPYC).", "r²SCAN single point (8 atoms, 1,008 k-points): 23 s on 4 vCPUs (AMD EPYC).", "Together these used 6.9 vCPU-minutes."]}}